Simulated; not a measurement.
{"formula": "MnTaSe4", "space_group": "P2/m", "property": "plasma frequency and Fermi velocity", "method": {"name": "r²SCAN+rVV10", "program": "The DFT code and BoltzTraP2 26.3.1", "known_error": "In our tests on 28 metals, its plasma frequencies missed the measured ones by 13% in the median and were mostly too high, most of all in the magnets Fe and FeSn, at 1.7 and 2.6 times the measured."}, "notes": ["BoltzTraP2 interpolated the bands from 1098 irreducible k-points. The sums over the Fermi surface are at 300 K, without spin–orbit coupling. The plasma frequency is Drude's, unscreened. All electrons are taken to have one mean free path λ, which isn't calculated. Correlations that make electrons heavier are left out.", "These are the figures of the magnetic order that is given, and can change much with that order.", "The remaining notes are on the crystal's structure and ground state.", "Without a U, r²SCAN+rVV10 can turn an insulating sulfide or selenide with moments into a metal, as r²SCAN did GaV₄S₈ in our tests, though most such metals had no gap in HSE06 either.", "r²SCAN+rVV10 can give a metal moments that are too large, or that the real one lacks, and can choose the wrong order."], "structure": {"cell": {"a": 6.225, "b": 3.577, "c": 6.08, "beta": 89.78}, "sites": [["Mn", "1a", 0, 0, 0], ["Ta", "1e", 0.5, 0.5, 0], ["Se", "2m", 0.3286, 0, 0.2541], ["Se", "2n", 0.1685, 0.5, 0.7562]], "relaxed_in": "r²SCAN+rVV10", "starting_structure": "a calculated one from the Alexandria database"}, "values": {"plasma_frequency_eV": 2.43, "rms_fermi_velocity_1e5_m_per_s": 3.93, "resistivity_times_mean_free_path_1e-16_ohm_m2": 35.5, "lowest_plasma_frequency_eV": 1.17, "highest_plasma_frequency_eV": 2.96, "resistivity_times_mean_free_path_along_best_axis_1e-16_ohm_m2": 24.3, "resistivity_times_mean_free_path_along_worst_axis_1e-16_ohm_m2": 126, "spin_polarisation_of_current_percent": 55}, "ground_state": {"method": "r²SCAN+rVV10", "program": "dft", "energy_above_hull_meV_per_atom": 26, "magnetic_order": "ferromagnetic"}, "notes_on_the_results": {"notes": ["The plasma frequency is 2.96 eV along b, 2.76 at 5° from a and 1.17 at 5° from the normal to the ab plane, with a root mean square of 2.43.", "The resistivity times λ is 24.3 × 10⁻¹⁶ Ω m² along b, 28.2 at 5° from a and 126 at 5° from the normal to the ab plane, with a harmonic mean of 35.5.", "The mean plasma frequency is 2.14 eV for the majority spin and 1.15 eV for the minority spin, which add in squares. In these sums the two spins have 0.26 and 0.07 states per eV and atom, with root-mean-square velocities of 3.92 and 3.96 × 10⁵ m/s. With one relaxation time, the current's spin polarisation is 55%, in favour of the majority spin."]}, "run_times": {"this_property": ["r²SCAN+rVV10 single point with band energies, 6 runs (6 atoms, 640 k-points, spin-polarised): from 19 s (bands at 154 k-points) to 23 s (bands at 549 k-points) on 16 vCPUs (AMD EPYC), summing to 2.1 min.", "BoltzTraP2, band interpolation and Boltzmann transport, 3 runs (6 atoms, 11 bands): from 7 s (154 irreducible k-points) to 15 s (1,098 irreducible k-points) on 4 vCPUs (AMD EPYC), summing to 29 s.", "Together these used 35 vCPU-minutes."]}}